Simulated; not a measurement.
{"formula": "BaLa2In2S7", "space_group": "Pbam", "property": "band gap", "method": {"name": "HSE06, without phonons or spin–orbit coupling, but for the values that name the coupling", "program": "dft", "known_error": "In our tests on 150 semiconductors to which it gave 1 to 4 eV, HSE06 missed the measured gap by 0.3 eV on average, and was up to about 1 eV too narrow in ionic ones."}, "values": {"band_gap_eV": 2.24, "gap_type": "direct", "valence_top_at": "Γ", "conduction_bottom_at": "Γ", "least_direct_gap_eV": 2.24, "band_gap_with_spin_orbit_eV": 2.23}, "structure": {"cell": {"a": 11.678, "b": 12.505, "c": 4.09}, "sites": [["Ba", "2a", 0, 0, 0], ["La", "4g", 0.1195, 0.3551, 0], ["In", "4h", 0.2087, 0.6212, 0.5], ["S", "2d", 0, 0.5, 0.5], ["S", "4g", 0.1402, 0.7141, 0], ["S", "4h", 0.0861, 0.1944, 0.5], ["S", "4h", 0.2136, 0.9373, 0.5]], "relaxed_in": "r²SCAN", "starting_structure": "a calculated one from the Open Quantum Materials Database"}, "ground_state": {"method": "r²SCAN", "program": "dft", "energy_above_hull_meV_per_atom": 0, "band_gap_eV": 1.77, "magnetic_order": "none"}, "notes_on_the_results": {"notes": ["The gap with spin–orbit coupling is HSE06's, less the 0.01 eV that the coupling takes from the gap in r²SCAN on this structure."]}, "run_times": {"this_property": ["HSE06 single point with band energies (24 atoms, 24 k-points, bands at 4 k-points): 32 s on 32 vCPUs (AMD EPYC).", "r²SCAN+SOC single point with band energies (24 atoms, 20 k-points, with a search for the band edges over many further k-points): 50 s on 16 vCPUs (AMD EPYC).", "Together these used 30 vCPU-minutes.", "Of these, the runs added for a study of the band edges with spin–orbit coupling (methods run: r²SCAN+SOC) used 13 vCPU-minutes.", "A calculation may also rest on runs that weren't added for it."]}}